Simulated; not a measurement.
{"step": "SiHI* → SiI* + H*", "face": "IrSi(011)", "about": "Part of a network of reactions for the thermal atomic layer deposition of IrSi on itself. The slab was cut from the crystal at rev-vdW-DF2's lattice (a = 5.556, b = 3.295, c = 6.265 Å), and is 7.4 Å thick, with its lowest 50% of atoms held and Si outermost. In rev-vdW-DF2 it had the lowest surface energy, by only 1 to 3%, of 38 endings of 9 low-index faces that aren't polar, each in its smallest cell, at chemical potentials midway between those of the film's equilibria with its two neighbouring solids. In rev-vdW-DF2's tests of this slab with Cl, CO and an adatom, a finer k-mesh than the energies' moved an energy of adsorption by up to 0.03 eV (1.6%), and more held layers by 0.07 eV (4.1%), where the percentages are of those energies' mean size.", "method": "Plane-wave PAW DFT in our DFT code. rev-vdW-DF2 made the structures and vibrations, from starts that learned potentials proposed, and r²SCAN+rVV10, optB88-vdW and RPBE are single points on those structures. optB88-vdW is close kin to rev-vdW-DF2, so their agreement shows little, and RPBE has no dispersion, so it binds large fragments too weakly. A star marks what is adsorbed. Each fragment is alone in its cell on a clean face, where a film that grows is crowded and rough. Energies are electronic, with no zero-point energy unless they say so. The slab is Ir48Si48, with its lowest 48 atoms held, in a cell of 1.57 nm² by 25 Å, with a dipole correction. Its k-mesh is 2×2 shifted for structures and 2×2 shifted for energies, which are extrapolated from a Gaussian smearing of 0.2 eV. Each energy had a search for lower electronic states. rev-vdW-DF2's also tested for a magnet, and the other methods have spin only where it found one. Wavenumbers are with the slab held still, so by the reduced mass the stretch of a bond to one of its atoms is too low, by up to about half where that atom is much the lighter. Reactants and products are each at their lowest found, and apart, from runs that aren't among those timed here. Atoms count as bonded within 1.22 times the sum of their covalent radii plus 0.1 Å, and hollows of different stacking aren't told apart.", "search": "The learned potential PET-MAD began 18 scans and 40 guesses with the bonds half made, and refined the lowest, which it also tried at 24 other places. Another learned potential climbed from 32 copies of the lowest tops. DFT tried 3 of the lowest paths, and a lower one may exist. Moves between sites and conformers are taken to be faster than the step. One calculator jumped between all these structures, which is the likely cause of any warning on its trajectory's energy.", "known_errors": ["Against 15 barriers of small molecules on Ru, Rh, Ir and NiAl, derived from measurements (three are those of functionals that match molecular beams, one of them RPBE), the mean absolute error was 0.41 eV (46% of the mean size) in rev-vdW-DF2, 0.50 (55%) in r²SCAN+rVV10, 0.35 (39%) in optB88-vdW and 0.16 (18%) in RPBE. On average rev-vdW-DF2 put the 7 from the gas 0.56 eV (77%) too low, the 5 splittings on the surface 0.29 eV (31%) too low and the 3 recombinations 0.28 eV (22%) too high. In rev-vdW-DF2, 29 differences between them of over 0.2 eV (0.87 on average) were 58% off, and 86% had the right sign. So rev-vdW-DF2 missed our pass mark (0.2 eV and 25%, with differences under 50% off and 85% right in sign). RPBE met it. Trends between faces are barely tested. No measured case had a halogen, a precursor or a large ligand, or was on Mo or a silicide.", "A random 162 steps were searched again on PET-MAD alone, about three times as hard and from another seed. In rev-vdW-DF2 its top was over 0.1 eV lower (about 14% of a typical barrier) in 24, and that much higher in 11. Only 10 of the lower ones were converged saddles that lead to the products, and those were at most 0.5 eV lower.", "As a test of the program alone, VASP made r²SCAN+rVV10 single points on the same structures for 1099 steps of smaller fragments without spin. Its barriers differed from our DFT code's by a mean 0.004 eV (0.6% of their mean size), and by at most 0.03."], "outcome": "The top is a saddle that was converged on DFT's forces, with a negative curvature along its mode. DFT relaxations from its two sides gave the structures before and after it. Those could stop at 0.05 eV/Å, so either may be a shelf and no true minimum.", "top_above_the_reactants_eV": {"rev-vdW-DF2": 0.44, "r²SCAN+rVV10": 0.5, "optB88-vdW": 0.43, "RPBE": 0.38, "range": "0.12 eV, 27% of their mean size (0.07 eV without RPBE)"}, "reaction_energy_eV": {"rev-vdW-DF2": 0.13, "r²SCAN+rVV10": 0.17, "optB88-vdW": 0.17, "RPBE": 0.21, "range": "0.08 eV, 47% of their mean size (0.04 eV without RPBE)", "signs": "agree"}, "rates": {"about": "By transition-state theory, at kT/h over the highest in free energy of the top and the two sides, with no tunnelling, diffusion or count of equivalent paths. Where two fragments meet, a constant is per site, and is to be multiplied by both coverages. The adsorbate's atoms vibrate harmonically on a rigid slab, with imaginary modes and those under 50 cm⁻¹ raised to that, which understates the entropy of what is loosely bound.", "°C": [200, 300, 400], "forward": {"rev-vdW-DF2_zero_point_change_to_the_top_eV": -0.04, "rev-vdW-DF2_prefactor_over_the_top_at_300_°C_per_s": "3.9e+12", "log10_rate_constant_per_s": {"rev-vdW-DF2": [8.3, 9.0, 9.6], "r²SCAN+rVV10": [7.6, 8.5, 9.1], "optB88-vdW": [8.4, 9.2, 9.7], "RPBE": [8.9, 9.6, 10.1], "range": [1.3, 1.1, 1.0], "range_without_RPBE": [0.8, 0.7, 0.6]}}, "backward": {"rev-vdW-DF2_zero_point_change_to_the_top_eV": -0.01, "rev-vdW-DF2_prefactor_over_the_top_at_300_°C_per_s": "1.7e+12", "log10_rate_constant_per_s": {"rev-vdW-DF2": [9.0, 9.5, 9.9], "r²SCAN+rVV10": [8.7, 9.3, 9.7], "optB88-vdW": [9.5, 10.0, 10.3], "RPBE": [10.5, 10.8, 11.0], "range": [1.8, 1.5, 1.3], "range_without_RPBE": [0.8, 0.7, 0.6]}}}, "in_rev-vdW-DF2": {"apart": {"SiHI*": "Si to 2 Ir; I to 1 Si", "H*": "H to 1 Ir", "SiI*": "Si to 2 Ir; I to 1 Si"}, "along_the_path": {"before": {"eV_against_the_top_on_the_structures_mesh": -0.29, "parting_Si1–H2_Å": 1.5, "bonded": "Si to 2 Ir"}, "top": {"eV_against_the_top_on_the_structures_mesh": 0.0, "parting_Si1–H2_Å": 2.37, "bonded": "Si to 2 Ir and 1 Si; H to 1 Si"}, "after": {"eV_against_the_top_on_the_structures_mesh": -0.01, "parting_Si1–H2_Å": 2.73, "bonded": "Si to 2 Ir; H to 1 Si"}}, "at_the_top": {"bonds_to_the_slab_Å": {"Si1–Ir(s)": [2.32, 2.32], "Si1–Si(s)": [2.88], "H2–Si(s)": [1.54]}, "own_bonds_Å": {"Si1–I3": 2.48}, "bader_charge_e": 0.16, "bader_charges_e": {"Si1": 1.19, "H2": -0.62, "I3": -0.41}, "work_function_eV": {"clean": 4.95, "with_it": 4.92}, "d_band_centre_of_the_bonded_atoms_when_clean_eV": -2.11, "largest_move_of_a_slab_atom_Å": 0.25, "wavenumbers_cm-1": "10 24 59 130 259 368 446 656 1824", "structure_Å": "Si1 0.00 0.00 1.21; H2 0.48 -2.27 1.68; I3 1.09 0.90 3.26; Ir(s) 1.07 -0.28 -0.82; Ir(s) -1.54 0.74 -0.36; Si(s) 0.81 -2.57 0.21"}}, "doubts": ["Some of these results are doubtful; see the notes after them."], "notes_on_the_results": {"doubts": ["On a rigid slab the saddle has no imaginary mode, so its lowest one is left out of the rates."]}, "run_times": ["a search for a fragment's poses with the learned potential PET-MAD (99 atoms): 186 s on 16 vCPUs (AMD EPYC).", "a search for a step's saddles with the learned potential PET-MAD (99 atoms): 973 s on 16 vCPUs (Intel Xeon).", "rev-vdW-DF2 search for a saddle and its ends in our DFT code, with the learned potential PET-MAD choosing the steps (99 atoms): 2,274 s on 16 vCPUs (Intel Xeon).", "rev-vdW-DF2 relaxation of a slab in our DFT code (96 atoms): 55 s on 16 vCPUs (AMD EPYC).", "rev-vdW-DF2 single point on a slab in our DFT code, with a search for lower electronic states, 3 runs (96 to 99 atoms): 29 to 359 s each on 16 vCPUs (AMD EPYC, Intel Xeon).", "r²SCAN+rVV10 single point on a slab in our DFT code, with a search for lower electronic states, 2 runs (96 to 99 atoms): 116 to 211 s each on 16 vCPUs (AMD EPYC, Intel Xeon).", "optB88-vdW single point on a slab in our DFT code, with a search for lower electronic states, 2 runs (96 to 99 atoms): 31 to 240 s each on 16 vCPUs (AMD EPYC, Intel Xeon).", "RPBE single point on a slab in our DFT code, with a search for lower electronic states, 2 runs (96 to 99 atoms): 21 to 39 s each on 16 vCPUs (AMD EPYC).", "searches for saddles and their ends with a learned potential, and not DFT (99 atoms): 15 s on one shared H100.", "rev-vdW-DF2 force constants of an adsorbate by finite differences in our DFT code (99 atoms): 1,041 s on 16 vCPUs (Intel Xeon)."]}